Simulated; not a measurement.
{"formula": "TiV2Cl6", "space_group": "C2/m", "property": "effective masses", "method": {"name": "r²SCAN+U+rVV10 without spin–orbit coupling or phonons, as the bare bands' conductivity masses, averaged over each edge's carriers at 300 K", "program": "The DFT code and BoltzTraP2 26.3.1"}, "notes": ["A carrier's mass is the harmonic mean over directions.", "The distance to the next band is the least at one k-point, among the states within 0.1 eV of the edge.", "The moments are held in their order, which a real crystal may have lost at 300 K. Another order, even of nearly the same energy, can halve or double a heavy mass.", "Values are capped at 50 mₑ. A heavier mass is only rough, and the interpolation's noise can make it far too light.", "These masses can depend strongly on the U, and with the same U two codes differed by a quarter in one of our tests. Real carriers in such a crystal may hop as small polarons, which are left out.", "The remaining notes are on the crystal's structure and ground state.", "In our tests on five chlorides and bromides, the gap in r²SCAN with a U was up to 1.5 eV too narrow.", "r²SCAN+U+rVV10 can choose the wrong magnetic order, or give one to a crystal that really has none."], "caution": "Some of these results are doubtful; see the notes after them.", "structure": {"cell": {"a": 13.106, "b": 3.655, "c": 8.557, "beta": 104.95}, "sites": [["Ti", "2a", 0, 0, 0], ["V", "4i", 0.3324, 0, 0.6645], ["Cl", "4i", 0.0343, 0, 0.308], ["Cl", "4i", 0.3015, 0, 0.3646], ["Cl", "4i", 0.361, 0, 0.9643]], "relaxed_in": "r²SCAN+U+rVV10 (U = 1.4 eV on Ti and 1 eV on V)", "starting_structure": "a calculated one from the Alexandria database"}, "values": {"electron_mass_mₑ": 34, "electron_masses_by_direction_mₑ": {"along b": 12, "along a": "over 50", "normal to the ab plane": "over 50"}, "electron_mass_within_layers_mₑ": 23, "electron_density_of_states_mass_mₑ": 14, "effective_density_of_conduction_states_at_300_K_per_cm3": 1.3e+21, "distance_to_the_next_conduction_band_of_its_spin_eV": 0.39, "hole_mass_mₑ": 19, "hole_masses_by_direction_mₑ": {"along b": 6.8, "along a": "over 50", "normal to the ab plane": "over 50"}, "hole_mass_within_layers_mₑ": 13, "hole_density_of_states_mass_mₑ": 13, "effective_density_of_valence_states_at_300_K_per_cm3": 1.2e+21, "distance_to_the_next_valence_band_of_its_spin_eV": 0.08}, "ground_state": {"method": "r²SCAN+U+rVV10", "program": "dft", "energy_above_hull_meV_per_atom": 1, "magnetic_order": "antiferromagnetic"}, "notes_on_the_results": {"notes": ["Electrons: 11.6 mₑ along b, 860 along a and 37000 normal to the ab plane, with a harmonic mean of 34.2. Within the layers the mass runs from 11.6 mₑ along b to 3600 at 25° from [101], with a harmonic mean of 23.1, or 18.8 with the heavier counted as 50. Their density-of-states mass, with all bands and valleys, is 13.6 mₑ. At the edge's own wavevector, the next band of its spin lies 0.56 eV higher. Among the states within 0.1 eV of the edge, that vertical distance falls to about 0.39 eV.", "Holes: 6.79 mₑ along b, 92 along a and over 4900 normal to the ab plane, with a harmonic mean of 18.9. Within the layers the mass runs from 6.79 mₑ along b to 400 at 25° from [101], with a harmonic mean of 13.4, or 12.0 with the heavier counted as 50. Their density-of-states mass, with all bands and valleys, is 12.9 mₑ. At the edge's own wavevector, the next band of its spin lies 0.20 eV lower. Among the states within 0.1 eV of the edge, that vertical distance falls to about 0.08 eV.", "The magnetic cell is twice as large as the crystal's primitive cell. That folds the bands, so the next band can be the same one, brought from another wavevector."], "on_the_method": {"known_error": "We have no test on magnets or on bands as narrow as its electrons' and holes', whose masses depend strongly on the functional and the U, and whose real carriers often hop as small polarons."}}, "run_times": {"this_property": ["r²SCAN+U+rVV10 single point with band energies, 5 runs (18 atoms, 108 k-points, spin-polarised): from 21 s (bands at 1 k-point) to 97 s (bands at 320 k-points) on 16 vCPUs (Intel Xeon), summing to 4.6 min.", "BoltzTraP2, band interpolation and Boltzmann transport (18 atoms, 10 bands, 136 irreducible k-points): 6 s on 4 vCPUs (AMD EPYC).", "Together these used 73 vCPU-minutes."]}}